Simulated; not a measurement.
{"formula": "Al2O3", "space_group": "R-3c", "property": "relaxed structure and ground state", "method": {"name": "r²SCAN", "program": "VASP 6.6.1", "in_general": "The crystal is relaxed with density functional theory in VASP, a plane-wave PAW code, using r²SCAN, a meta-GGA functional, with spin. DFT starts from a learned potential's guess (PET-MAD or PET-OMat) where that lies near the starting structure, and from the starting structure too where the guess goes far. A few collinear magnetic orders are tried wherever a moment survives, and the relaxation keeps the starting symmetry unless such an order lowers it. All this is at 0 K, for perfectly ordered crystals, without zero-point energy, spin–orbit coupling, a Hubbard U or long-range dispersion forces. VASP gives the energies, forces and stresses, and our own optimiser moves the atoms and the cell, with the stress corrected for the finite cutoff."}, "structure": {"cell": {"a": 4.755, "c": 12.987}, "sites": [["Al", "12c", 0, 0, 0.1482], ["O", "18e", 0.3063, 0, 0.25]], "relaxed_in": "r²SCAN", "starting_structure": "a measured one from the Crystallography Open Database", "before_relaxation": {"space_group": "R-3c", "cell": {"a": 4.758, "c": 12.99}, "sites": [["Al", "12c", 0, 0, 0.1477], ["O", "18e", 0.3062, 0, 0.25]]}}, "values": {"volume_Å3_per_atom": 8.48, "density_g_per_cm3": 3.99, "formation_energy_eV_per_atom": -3.326, "cohesive_energy_eV_per_atom": 6.45, "band_gap_eV": 7.19, "least_direct_gap_eV": 7.19, "magnetic_order": "none"}, "measured": ["Measured at 298 K: a = 4.758 Å and c = 12.990 Å (Schreyer et al., Journal of Applied Crystallography, 2014; COD 2300448). The relaxed volume is 0.1% smaller. In the measured cell, the relaxed fractional coordinates put every atom within 0.01 Å of its measured place."], "notes_on_the_results": {"notes": ["Relaxed Al₂O₃: space group R-3c, 10 atoms in the primitive cell, 8.48 Å³ per atom, 3.99 g/cm³", "Neighbours: Al has 6 O (3 at 1.86 and 3 at 1.97 Å) [AlO₆ octahedron, angles 80 to 101°]. O has 4 Al (2 at 1.86 and 2 at 1.97 Å). The shortest Al–Al distance is 2.64 Å.", "Formation energy: −3.326 eV per atom, from fcc Al (space group Fm-3m) and O₂ molecules.", "Magnetism: no moments survive from a start with parallel spins.", "Band gap (r²SCAN): 7.19 eV, direct, at Γ."]}, "run_times": {"this_calculation": ["VASP, r²SCAN single point, 2 runs (10 atoms): 83 s (4×4×4 k-mesh, spin-polarised, light settings) and 1.8 min (245 k-points) on 4 vCPUs (AMD EPYC).", "The learned potential PET-OMat, finite-difference Hessian to precondition DFT's relaxation (10 atoms): 11 s on 4 vCPUs (AMD EPYC).", "VASP, r²SCAN relaxation (10 atoms, 4×4×4 k-mesh, 2 steps): 1.9 min on 4 vCPUs (AMD EPYC).", "VASP, r²SCAN single point with band energies (10 atoms, 100 k-points, bands at 104 k-points): 2.8 min on 4 vCPUs (AMD EPYC).", "Together these used 32 vCPU-minutes."]}}